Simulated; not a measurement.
{"series": "Ni on Zn's site in different crystals", "what_changes": "the host, in order of its band gap", "about": "These values are gathered from the members' own records, and the series may have further members that aren't given here. A pair of members is compared in the methods that have both. The methods disagree on it if two put it in opposite orders, each by more than any stated margin, and it's otherwise too close to tell if one is within that margin. Signs are counted likewise. A percentage is null where the mean size is within the margin. Agreement between methods doesn't show that they're right.", "quantities": [{"quantity": "the donor level, at which it stops being positive, in eV below the conduction-band bottom", "methods_and_checks": ["Each member is one guest atom in a supercell at one k-point, corrected for the cell's size, and usually by a larger cell in r²SCAN, which in narrow gaps has four. With VASP its structures were searched for in PBEsol and relaxed in r²SCAN, with rVV10 where that is named. The hybrids HSE06 and DD-RSH-CAM, in our DFT code, start mainly from those and from each other's, and r²SCAN's levels are set against HSE06's band edges, so the three aren't independent. Spin–orbit coupling is left out. Where an element has several sites, members may be on different ones. A value that isn't settled is left out, and the members' own records have further doubts. On 104 measured levels r²SCAN was 14% of the gap off on average, which passed our mark. It missed on 3d metals on a site and in Ge. On 105 measured levels HSE06 was 13% of the gap off on average, which passed our mark. It missed on 3d metals on a site, on interstitials and in Ge. On 98 measured levels DD-RSH-CAM was 16% of the gap off on average, which passed our mark. It missed on 3d metals on a site, on interstitials, in Ge, on single acceptors, on interstitial hydrogen and on 3d metals. The tests of the method as it's run here weren't blind: the calculation, and our rules for which values count, were refined after results on those cases had been seen, though nothing was fitted to them. In earlier blind tests against measurement, all three passed our mark on hydrogen and missed it on single donors, and r²SCAN passed it on 3d metals and missed it on single acceptors. A level in the gap is never negative, so the tally of signs says nothing here."], "members": [{"member": "ZnO (P6_3mc)", "note": "It isn't settled in DD-RSH-CAM. HSE06 isn't given the part of the larger supercell's change that it has already gained.", "r²SCAN": 1.12, "HSE06": 1.54}, {"member": "ZnTe (F-43m)", "note": "None was found in each method."}, {"member": "ZnSe (F-43m)", "note": "None was found in HSE06 and DD-RSH-CAM.", "r²SCAN": 2.15}, {"member": "MgZn7Se8 (F-43m)", "note": "None was found in HSE06 and DD-RSH-CAM.", "r²SCAN": 2.16}, {"member": "Zn2SnO4 (P4_122)", "r²SCAN": 1.82, "HSE06": 2.34, "DD-RSH-CAM": 3.2}, {"member": "MgZn3Se4 (P-43m)", "note": "None was found in HSE06 and DD-RSH-CAM.", "r²SCAN": 2.24}, {"member": "Zn4SeS3 (P-43m)", "note": "None was found in HSE06 and DD-RSH-CAM.", "r²SCAN": 2.61}, {"member": "MgZnSe2 (P-4m2)", "note": "None was found in HSE06 and DD-RSH-CAM.", "r²SCAN+rVV10": 2.52}, {"member": "MgZnO2 (Pmc2_1)", "note": "It isn't settled in DD-RSH-CAM.", "r²SCAN": 2.08, "HSE06": 2.39}, {"member": "ZnS (F-43m)", "note": "None was found in HSE06 and DD-RSH-CAM.", "r²SCAN": 2.9}], "agreement": {"margin": 0.05, "all methods": {"on_each_member's_sign": {"agree": 3, "disagree": 0}, "on_each_pair's_order": {"agree": 2, "disagree": 0, "too_close_to_tell": 1}}, "HSE06 against r²SCAN": {"on_each_member's_sign": {"agree": 3, "disagree": 0}, "on_each_pair's_order": {"agree": 2, "disagree": 0, "too_close_to_tell": 1}, "mean_difference": 0.417, "mean_absolute_difference_as_percent_of_the_mean_size": 24.9, "mean_absolute_difference_in_changes_between_members_as_percent_of_their_mean_size": 21.9}}}, {"quantity": "the acceptor level, at which it turns negative, in eV above the valence-band top", "methods_and_checks": ["Each member is one guest atom in a supercell at one k-point, corrected for the cell's size, and usually by a larger cell in r²SCAN, which in narrow gaps has four. With VASP its structures were searched for in PBEsol and relaxed in r²SCAN, with rVV10 where that is named. The hybrids HSE06 and DD-RSH-CAM, in our DFT code, start mainly from those and from each other's, and r²SCAN's levels are set against HSE06's band edges, so the three aren't independent. Spin–orbit coupling is left out. Where an element has several sites, members may be on different ones. A value that isn't settled is left out, and the members' own records have further doubts. On 104 measured levels r²SCAN was 14% of the gap off on average, which passed our mark. It missed on 3d metals on a site and in Ge. On 105 measured levels HSE06 was 13% of the gap off on average, which passed our mark. It missed on 3d metals on a site, on interstitials and in Ge. On 98 measured levels DD-RSH-CAM was 16% of the gap off on average, which passed our mark. It missed on 3d metals on a site, on interstitials, in Ge, on single acceptors, on interstitial hydrogen and on 3d metals. The tests of the method as it's run here weren't blind: the calculation, and our rules for which values count, were refined after results on those cases had been seen, though nothing was fitted to them. In earlier blind tests against measurement, all three passed our mark on hydrogen and missed it on single donors, and r²SCAN passed it on 3d metals and missed it on single acceptors. A level in the gap is never negative, so the tally of signs says nothing here."], "members": [{"member": "ZnO (P6_3mc)", "note": "None was found in HSE06. None is counted, though there may be one, in r²SCAN. It isn't settled in DD-RSH-CAM. HSE06 isn't given the part of the larger supercell's change that it has already gained."}, {"member": "ZnTe (F-43m)", "r²SCAN+rVV10": 1.14, "HSE06": 0.99, "DD-RSH-CAM": 2.21}, {"member": "ZnSe (F-43m)", "note": "None was found in DD-RSH-CAM.", "r²SCAN": 1.84, "HSE06": 1.8}, {"member": "MgZn7Se8 (F-43m)", "note": "None was found in DD-RSH-CAM.", "r²SCAN": 1.9, "HSE06": 1.89}, {"member": "Zn2SnO4 (P4_122)", "note": "None is counted, though there may be one, in each method."}, {"member": "MgZn3Se4 (P-43m)", "note": "None was found in DD-RSH-CAM.", "r²SCAN": 2.04, "HSE06": 2.01}, {"member": "Zn4SeS3 (P-43m)", "r²SCAN": 2.1, "HSE06": 2.13, "DD-RSH-CAM": 3.69}, {"member": "MgZnSe2 (P-4m2)", "note": "None was found in DD-RSH-CAM.", "r²SCAN+rVV10": 2.29, "HSE06": 2.24}, {"member": "MgZnO2 (Pmc2_1)", "note": "None was found in HSE06. None is counted, though there may be one, in r²SCAN. It isn't settled in DD-RSH-CAM."}, {"member": "ZnS (F-43m)", "r²SCAN": 2.27, "HSE06": 2.29, "DD-RSH-CAM": 3.89}], "agreement": {"margin": 0.05, "all methods": {"on_each_member's_sign": {"agree": 7, "disagree": 0}, "on_each_pair's_order": {"agree": 13, "disagree": 0}}, "r²SCAN against HSE06": {"on_each_member's_sign": {"agree": 5, "disagree": 0}, "on_each_pair's_order": {"agree": 10, "disagree": 0}, "mean_difference": 0.006, "mean_absolute_difference_as_percent_of_the_mean_size": 1.3, "mean_absolute_difference_in_changes_between_members_as_percent_of_their_mean_size": 15.6}, "DD-RSH-CAM against HSE06": {"on_each_member's_sign": {"agree": 3, "disagree": 0}, "on_each_pair's_order": {"agree": 3, "disagree": 0}, "mean_difference": 1.46, "mean_absolute_difference_as_percent_of_the_mean_size": 81.0, "mean_absolute_difference_in_changes_between_members_as_percent_of_their_mean_size": 29.2}, "r²SCAN+rVV10 against HSE06": {"on_each_member's_sign": {"agree": 2, "disagree": 0}, "on_each_pair's_order": {"agree": 1, "disagree": 0}, "mean_difference": 0.1, "mean_absolute_difference_as_percent_of_the_mean_size": 6.2, "mean_absolute_difference_in_changes_between_members_as_percent_of_their_mean_size": 8.0}}}, {"quantity": "formation energy from the elements at 0 K, with the Fermi level in mid-gap, in eV", "methods_and_checks": ["The guest comes from its element at 0 K, and any atom that it replaces returns to its own, so no compound limits their chemical potentials. The Fermi level is in the middle of HSE06's gap, and each method has its own lowest charge there. The elements have r²SCAN's structures and magnetic orders in each method, but for weak moments and moves worth under 0.05 eV, and any change that r²SCAN found in a larger supercell is added in each. Unless it's noted otherwise, the r²SCAN and rev-vdW-DF2 values are VASP's, shifted by our DFT code's difference from it on single points in r²SCAN. The HSE06 value comes from the same code and supercells as its levels, with no dispersion forces. The rev-vdW-DF2 value comes from single points in VASP on r²SCAN's structures and spins, at each charge within 0.5 eV of the lowest in r²SCAN. HSE06's and rev-vdW-DF2's formation energies haven't been checked against measurements."], "members": [{"member": "ZnO (P6_3mc)", "note": "The charge in mid-gap is +1 in r²SCAN, 0 in HSE06, +1 in rev-vdW-DF2. HSE06's value rests on elemental Ni, and a hybrid is poorly suited to a magnetic metal. HSE06 isn't given the part of the larger supercell's change that it has already gained.", "r²SCAN": 1.45, "HSE06": 0.8, "rev-vdW-DF2": 1.83}, {"member": "ZnTe (F-43m)", "note": "HSE06's value rests on elemental Ni, and a hybrid is poorly suited to a magnetic metal.", "r²SCAN+rVV10": 1.32, "HSE06": 0.61, "rev-vdW-DF2": 1.29}, {"member": "ZnSe (F-43m)", "note": "HSE06's value rests on elemental Ni, and a hybrid is poorly suited to a magnetic metal.", "r²SCAN": 1.44, "HSE06": 0.81, "rev-vdW-DF2": 1.73}, {"member": "MgZn7Se8 (F-43m)", "note": "HSE06's value rests on elemental Ni, and a hybrid is poorly suited to a magnetic metal.", "r²SCAN": 1.5, "HSE06": 0.86, "rev-vdW-DF2": 1.85}, {"member": "MgZn3Se4 (P-43m)", "note": "HSE06's value rests on elemental Ni, and a hybrid is poorly suited to a magnetic metal.", "r²SCAN": 1.52, "HSE06": 0.85, "rev-vdW-DF2": 1.88}, {"member": "Zn4SeS3 (P-43m)", "note": "HSE06's value rests on elemental Ni, and a hybrid is poorly suited to a magnetic metal.", "r²SCAN": 1.42, "HSE06": 0.76, "rev-vdW-DF2": 1.79}, {"member": "MgZnSe2 (P-4m2)", "note": "HSE06's value rests on elemental Ni, and a hybrid is poorly suited to a magnetic metal.", "r²SCAN+rVV10": 1.53, "HSE06": 0.82, "rev-vdW-DF2": 1.89}, {"member": "MgZnO2 (Pmc2_1)", "note": "The charge in mid-gap is 0 in r²SCAN, 0 in HSE06, +1 in rev-vdW-DF2. HSE06's value rests on elemental Ni, and a hybrid is poorly suited to a magnetic metal.", "r²SCAN": 1.65, "HSE06": 0.83, "rev-vdW-DF2": 2.22}, {"member": "ZnS (F-43m)", "note": "HSE06's value rests on elemental Ni, and a hybrid is poorly suited to a magnetic metal.", "r²SCAN": 1.42, "HSE06": 0.77, "rev-vdW-DF2": 1.78}], "agreement": {"margin": 0.1, "all methods": {"on_each_member's_sign": {"agree": 9, "disagree": 0}, "on_each_pair's_order": {"agree": 8, "disagree": 0, "too_close_to_tell": 28}}, "rev-vdW-DF2 against HSE06": {"on_each_member's_sign": {"agree": 9, "disagree": 0}, "on_each_pair's_order": {"agree": 8, "disagree": 0, "too_close_to_tell": 28}, "mean_difference": 1.02, "mean_absolute_difference_as_percent_of_the_mean_size": 128.7, "mean_absolute_difference_in_changes_between_members_as_percent_of_their_mean_size": null}, "r²SCAN against HSE06": {"on_each_member's_sign": {"agree": 7, "disagree": 0}, "on_each_pair's_order": {"agree": 0, "disagree": 0, "too_close_to_tell": 21}, "mean_difference": 0.674, "mean_absolute_difference_as_percent_of_the_mean_size": 83.1, "mean_absolute_difference_in_changes_between_members_as_percent_of_their_mean_size": null}, "r²SCAN+rVV10 against HSE06": {"on_each_member's_sign": {"agree": 2, "disagree": 0}, "on_each_pair's_order": {"agree": 1, "disagree": 0}, "mean_difference": 0.71, "mean_absolute_difference_as_percent_of_the_mean_size": 99.3, "mean_absolute_difference_in_changes_between_members_as_percent_of_their_mean_size": 0.0}}}]}